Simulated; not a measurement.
{"formula": "CsNa2LiF4", "space_group": "Cmcm", "property": "band gap", "method": {"name": "HSE06, without phonons or spin–orbit coupling, but for the values that name the coupling", "program": "dft"}, "notes": ["Coordinates of k are in the reciprocal axes of the conventional cell."], "values": {"band_gap_eV": 8.25, "gap_type": "direct", "valence_top_at": "Γ", "conduction_bottom_at": "Γ", "least_direct_gap_eV": 8.25, "band_gap_with_spin_orbit_eV": 8.24}, "structure": {"cell": {"a": 3.495, "b": 11.928, "c": 11.397}, "sites": [["Cs", "4c", 0, 0.0999, 0.25], ["Na", "8f", 0, 0.3655, 0.0446], ["Li", "4c", 0, 0.8309, 0.25], ["F", "4a", 0, 0, 0], ["F", "4c", 0, 0.3968, 0.25], ["F", "8f", 0, 0.2478, 0.6126]], "relaxed_in": "r²SCAN", "starting_structure": "a calculated one from the Alexandria database"}, "ground_state": {"method": "r²SCAN", "program": "dft", "energy_above_hull_meV_per_atom": 46, "band_gap_eV": 7.0, "magnetic_order": "none"}, "notes_on_the_results": {"notes": ["The valence bands are as high at the zone-boundary point k = (0.5, 0.5, 0), to within 0.01 eV.", "The gap with spin–orbit coupling is HSE06's, less the 0.01 eV that the coupling takes from the gap in r²SCAN on this structure."], "on_the_method": {"known_error": "In our tests on 19 halides to which it gave over 6 eV, HSE06 was 2 eV narrower than the measured gap on average."}}, "run_times": {"this_property": ["HSE06 single point with band energies (16 atoms, 24 k-points, bands at 4 k-points): 16 s on 16 vCPUs (Intel Xeon).", "r²SCAN+SOC single point with band energies (16 atoms, 48 k-points, with a search for the band edges over many further k-points): 16 s on 16 vCPUs (Intel Xeon).", "Together these used 8.5 vCPU-minutes.", "Of these, the runs added for a study of the band edges with spin–orbit coupling (methods run: r²SCAN+SOC) used 4.3 vCPU-minutes.", "A calculation may also rest on runs that weren't added for it."]}}